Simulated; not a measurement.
{"defect": "a vacancy of C", "place": "3.8 Å into the 4H-SiC from interface 1, the Si face, (0001), of 4H-SiC under SiO₂", "stack": "SiO₂ on the polar faces of 4H-SiC (model 3)", "series": ["the C vacancy in a stack of SiO₂ on the polar faces of 4H-SiC (model 3), by its depth at interface 1, the Si face, (0001), of 4H-SiC under SiO₂"], "model": "The clean cell has 280 atoms and is 11.1 × 11.1 Å in the plane. It repeats 15 Å of 4H-SiC and 12 Å of amorphous SiO₂, with no vacuum. In the plane the 4H-SiC has r²SCAN's lattice constant (a = 3.078 Å). The film is one small, fully bonded network of about 2.2 g/cm³, which stands in for the glass. Interface 1 has 11 Si–O bonds to the film, with one C adatom on a hollow between three Si (the H3 site). Interface 2 has six C–Si and three C–O bonds to the film. The cell is one of 48 networks that were annealed by switching bonds under a model of springs, with eight H atoms on chosen sorts of site. The learned potential PET-MAD relaxed the lowest, and r²SCAN chose among eight for a low energy, a clean gap, a small field in the channel and a usual density. The cell was aged until 47 anneals and pushes with PET-MAD proposed nothing that r²SCAN put 0.01 eV lower. r²SCAN then relaxed its atoms and its period. A real interface has many local structures, and this is only one.", "method": "Plane-wave PAW DFT in our DFT code, with waves that fade out about a cutoff of 510 eV and end at 561, the one k-point (¼, ¼, ¼) and 0.01 eV of Gaussian smearing. The meta-GGA r²SCAN and the screened hybrid HSE06 each relaxed all the atoms, at a fixed lattice. The learned potential PET-MAD, which knows no charge, relaxed 78 starts near this site and proposed 30 forms. Rough neutral single points, and then the relaxed states' orbitals, suggested which charges could be stable with the Fermi level between about -0.2 and 3.4 eV on HSE06's scale below. No charge past ±4 was tried, nor past ±2 in a cell that differs from the clean one only by an O atom or an added H. r²SCAN relaxed the likeliest forms, and some that were built by rule, with the charge +4, +3, +2, +1, 0, −1, −2, −3 or −4. In each charge that it held, it also relaxed any new form among the lowest two that another learned potential found from those forms and 32 or more distortions. That search had two rounds, whose starts and forms are counted together, repeats included. The second had more and other distortions, and handed up to twice as many forms to r²SCAN. HSE06 relaxed the lowest of them and further starts, with the charge +2, +1, 0, −1 or −2. Each charge's lowest state was then solved again, in every functional, with a free spin and a search for lower electronic states. A charge counts only if it stays at the defect. Its periodic images are removed by this study's own solution of Komsa and Pasquarello's model, with a Gaussian charge and a fitted dipole between layers of calculated permittivity, lined up at the far atoms. As a check, HSE06 relaxed each state again in a cell of twice the area, without that search. A layer's band edges are calculated apart, in the same functional on a k-mesh, and lined up by the potential at its inner atoms. They are the bulk material's, and lack a thin layer's confinement, though a monolayer's are those of the lone sheet. A crystal's have r²SCAN's shift from spin–orbit coupling, which nothing else has, and a glass's lie in the tails of its bands. No energy has vibrations or temperature.", "known_errors": "Against 10 measured levels of dangling bonds at Si and SiC under SiO₂, HSE06 was 0.58 eV off on average (28% of the gap). That failed our check, as it did no better between like cases than predicting no change. On Si its +1/0 levels were on average 0.31 eV too low (28%), and its 0/−1 levels 0.13 eV too high (12%). On SiC those of a C adatom over a second-layer C, which may not be the measured centre, were 2.01 eV too high (62%). On the hollow site, which was tried afterwards, its +1/0 level was 0.43 eV too low (13%), and its 0/−1 level 0.92 eV too high (28%). Against 46 measured levels of main-group defects in bulk crystals, placed in the middle of such stacks' channels, HSE06 gave a value for 43, and was 0.13 eV off on average (7% of the gap). That missed our marks, but beat predicting no change between like cases. Against 24 measured levels of transition metals placed likewise, HSE06 was 0.18 eV off on average (13% of the gap). That passed our check. Against 9 measured levels in insulators, which are less surely assigned, HSE06 gave a value for 7, and was 0.54 eV off on average (8% of the insulator's calculated gap), mostly too low. That missed our marks, but beat predicting no change between like cases. Against 36 measured valence offsets at insulators, HSE06 was 0.73 eV off on average (36% of their size), mostly too low. That missed our marks, but beat predicting no change between like cases. HSE06's isotropic hyperfine couplings were a median of 22% from 9 measured ones. That missed our marks, but beat predicting no change between like cases. This stack's HSE06 barrier for holes from 4H-SiC into amorphous SiO₂, at its (0001) face, is 0.30 eV (11%) under the median of 4 laboratories' measurements, which span 1.1 eV. This stack's HSE06 barrier for electrons from the valence edge of 4H-SiC into amorphous SiO₂, at its (0001) face, is 1.05 eV (18%) under one laboratory's measurement. A 4×4 k-mesh moved r²SCAN's formation energies of seven defects by up to 0.03 eV (about 1%) in a stack on Si that is 12 Å wide, and a Si vacancy's by 0.18 eV (about 5%) in one of 11 Å. The search for forms had one round unless the method says two, and it can miss a lower one, above all in a glass. After one round, a harder search put some charge over 0.1 eV lower in r²SCAN in 18 of 70 random defects, by 0.55 eV on average (19% of those formation energies) and up to 1.3. After two, a third round did so in 8 of 50 others, by 0.47 eV on average (23% of those formation energies) and up to 1.0. A state with fewer than two unpaired electrons had our DFT code's light search for lower electronic states, and its standard one lowered none of 180 such states. In 139 defects, VASP's r²SCAN levels on the same structures differed by 0.02 eV on average (0.8% of the first layer's HSE06 gap).", "conventions": "Edges, levels and orbitals count from each functional's own valence edge of 4H-SiC, where that layer comes nearest to the defect. A formation energy has the Fermi level there, and exchanges atoms with graphite. A solid element has its r²SCAN structure, a dense k-mesh, and no spin unless it's Cr, Mn, Fe, Co or Ni. Atoms keep their numbers in the clean stack. The near atoms' places count from the defect's centre, with z across the layers. Each is at its periodic image nearest that, so a bond may cross the cell's edge. An IAO charge is an atom's charge in our DFT code's intrinsic atomic orbitals. A distortion includes any shift of whole layers against each other, which so small a cell can exaggerate.", "the_site_in_the_clean_stack_in_HSE06": {"atoms": [{"atom": "C128", "bonds_angstrom": ["Si 1.876", "Si 1.894", "Si 1.896", "Si 1.908"], "bond_angles_degrees": [106.9, 109.3, 110.0, 110.0, 110.1, 110.5], "iao_charge": -1.05}], "distances_between_its_neighbours_angstrom": [3.04, 3.08, 3.09, 3.11, 3.11, 3.12]}, "band_edges_eV": {"HSE06": {"4H-SiC": {"valence": 0.0, "conduction": 3.13}, "amorphous SiO₂": {"valence": -2.47, "conduction": 5.0}}, "HISS": {"4H-SiC": {"valence": 0.0, "conduction": 3.67}, "amorphous SiO₂": {"valence": -2.84, "conduction": 5.7}}, "TASK": {"4H-SiC": {"valence": 0.0, "conduction": 2.96}, "amorphous SiO₂": {"valence": -2.25, "conduction": 6.25}}, "r²SCAN": {"4H-SiC": {"valence": 0.0, "conduction": 2.6}, "amorphous SiO₂": {"valence": -2.03, "conduction": 4.33}}, "G₀W₀ from HSE06, in the bulk crystal, on HSE06's scale, with no like correction to the defect's levels": {"known_error": "G₀W₀'s edges aren't shown to be better than the hybrids'. It has no vertex terms or vibrations, its gap of Si is 1.41 eV, or 26% over the 1.12 measured at room temperature, and a start from r²SCAN made seven crystals' gaps 6 to 15% narrower.", "4H-SiC": {"valence": -0.68, "conduction": 3.01}}}, "lowest held charges as the Fermi level rises through the gap of 4H-SiC": {"HSE06": ["+2", "+1", "0", "−1", "−2"], "HISS": ["+2", "+1", "0", "−1", "−2"], "TASK": ["+2", "+1", "0", "−2"], "r²SCAN": ["+2", "+1", "0", "−1", "−2"]}, "charge_transition_levels": [{"charges": "+2/+1", "eV": {"HSE06": 1.26, "HISS": 1.61, "TASK": 0.99, "r²SCAN": 0.86}, "against 4H-SiC": {"in the gap": ["HSE06", "HISS", "TASK", "r²SCAN"]}, "in_HSE06": {"both_charges_can_be_the_lowest": true, "mass_weighted_distortion_angstrom_root_u": 2.2, "from the edges of 4H-SiC, eV": {"over_valence": 1.26, "under_conduction": 1.87}, "from the edges of amorphous SiO₂, eV": {"over_valence": 3.73, "under_conduction": 3.74}, "at the fixed atoms of charge +2": {"vertical_level_eV": 1.78, "relaxation_energy_eV": 0.51}, "at the fixed atoms of charge +1": {"vertical_level_eV": 0.64, "relaxation_energy_eV": 0.63}, "eV in a cell of twice the area": 1.25}}, {"charges": "+1/0", "eV": {"HSE06": 1.41, "HISS": 1.78, "TASK": 1.16, "r²SCAN": 1.14}, "against 4H-SiC": {"in the gap": ["HSE06", "HISS", "TASK", "r²SCAN"]}, "in_HSE06": {"both_charges_can_be_the_lowest": true, "from the edges of 4H-SiC, eV": {"over_valence": 1.41, "under_conduction": 1.72}, "from the edges of amorphous SiO₂, eV": {"over_valence": 3.88, "under_conduction": 3.59}, "at the fixed atoms of charge +1": {"vertical_level_eV": 2.07, "relaxation_energy_eV": 0.65}, "at the fixed atoms of charge 0": {"vertical_level_eV": 0.7, "relaxation_energy_eV": 0.72}, "eV in a cell of twice the area": 1.42}}, {"charges": "0/−1", "eV": {"HSE06": 2.68, "HISS": 3.11, "TASK": 2.42, "r²SCAN": 2.2}, "against 4H-SiC": {"in the gap": ["HSE06", "HISS", "TASK", "r²SCAN"]}, "in_HSE06": {"both_charges_can_be_the_lowest": true, "note": "The two charges differ in their bonds, so the distortion and any relaxation energy include that rebonding, which may have a barrier.", "from the edges of 4H-SiC, eV": {"over_valence": 2.68, "under_conduction": 0.45}, "from the edges of amorphous SiO₂, eV": {"over_valence": 5.15, "under_conduction": 2.32}, "at the fixed atoms of charge 0": {"vertical_level_eV": 3.27, "relaxation_energy_eV": 0.59}, "at the fixed atoms of charge −1": {"vertical_level_eV": 1.94, "relaxation_energy_eV": 0.75}, "eV in a cell of twice the area": 2.69}}, {"charges": "−1/−2", "eV": {"HSE06": 2.73, "HISS": 3.15, "TASK": 2.35, "r²SCAN": 2.35}, "against 4H-SiC": {"in the gap": ["HSE06", "HISS", "TASK", "r²SCAN"]}, "in_HSE06": {"both_charges_can_be_the_lowest": true, "note": "The two charges differ in their bonds, so the distortion and any relaxation energy include that rebonding, which may have a barrier.", "from the edges of 4H-SiC, eV": {"over_valence": 2.73, "under_conduction": 0.4}, "from the edges of amorphous SiO₂, eV": {"over_valence": 5.2, "under_conduction": 2.27}, "at the fixed atoms of charge −1": {"vertical_level_eV": 3.46, "relaxation_energy_eV": 0.72}, "at the fixed atoms of charge −2": {"vertical_level_eV": 2.12, "relaxation_energy_eV": 0.62}, "eV in a cell of twice the area": 2.69}}], "U = E(q+1) + E(q−1) − 2E(q), in eV, by q": {"+1": {"HSE06": 0.15, "HISS": 0.17, "TASK": 0.18, "r²SCAN": 0.29}, "0": {"HSE06": 1.27, "HISS": 1.33, "TASK": 1.26, "r²SCAN": 1.05}, "−1": {"HSE06": 0.05, "HISS": 0.04, "TASK": -0.07, "r²SCAN": 0.15}}, "charge_states": [{"charge": "+2", "formation_energy_eV": {"HSE06": 1.8, "HISS": 1.59, "r²SCAN": 2.54}, "in_HSE06": {"net_spin_moment_mu_B": 0, "atoms": [{"atom": "Si146", "bonds_angstrom": {"C161": 1.843, "C130": 1.854, "C132": 1.859}, "bond_angles_degrees": [111.3, 111.8, 112.5], "iao_charge": 0.87, "iao_charge_in_the_clean_stack": 1.07}, {"atom": "Si140", "bonds_angstrom": {"C123": 1.844, "C127": 1.856, "C155": 1.893}, "bond_angles_degrees": [111.6, 114.5, 116.0], "iao_charge": 0.91, "iao_charge_in_the_clean_stack": 1.05}, {"atom": "Si141", "bonds_angstrom": {"C131": 1.847, "C124": 1.852, "C156": 1.875}, "bond_angles_degrees": [111.5, 114.8, 114.8], "iao_charge": 0.91, "iao_charge_in_the_clean_stack": 1.05}, {"atom": "Si113", "bonds_angstrom": {"C96": 1.83, "C95": 1.833, "C101": 1.834}, "bond_angles_degrees": [114.1, 114.5, 114.5], "iao_charge": 0.96, "iao_charge_in_the_clean_stack": 1.05}], "distances_across_the_defect_angstrom": {"Si146–Si113": 3.23, "Si146–Si141": 3.24, "Si146–Si140": 3.25, "Si140–Si141": 3.33, "Si140–Si113": 3.41, "Si141–Si113": 3.42}, "largest_move_of_a_host_atom_angstrom": {"within 5 Å": 0.2, "beyond": 0.08}, "localised_orbitals": [{"eV": 1.64, "spin": "both", "filling": 0.0, "share_on_the_near_atoms": 0.71, "largest_shares": {"Si113": 0.21, "Si140": 0.15, "Si141": 0.07, "Si146": 0.05}}, {"eV": 1.9, "spin": "both", "filling": 0.0, "share_on_the_near_atoms": 0.72, "largest_shares": {"Si141": 0.23, "Si140": 0.17, "Si146": 0.05, "C131": 0.05}}, {"eV": 2.18, "spin": "both", "filling": 0.0, "share_on_the_near_atoms": 0.69, "largest_shares": {"Si146": 0.26, "Si113": 0.1, "Si141": 0.06, "Si140": 0.05}}], "included_correction_for_periodic_images_eV": 0.31, "near_atoms_angstrom": {"Si146": [1.78, 0.5, 0.56], "Si140": [-0.46, -1.85, 0.71], "Si141": [-1.34, 1.36, 0.73], "Si113": [0.03, 0.01, -2.11], "C161": [1.69, 0.44, 2.4], "C123": [-2.12, -2.17, -0.02], "C124": [-2.95, 0.76, 0.03], "C127": [0.85, -2.93, -0.06], "C132": [2.12, 2.21, -0.08], "C96": [-1.26, 1.25, -2.52], "C131": [-0.83, 2.97, -0.03], "C130": [3.0, -0.72, -0.11], "C95": [-0.41, -1.71, -2.55], "C156": [-1.22, 1.29, 2.6], "C101": [1.73, 0.51, -2.58], "C155": [-0.44, -1.75, 2.6], "Si173": [1.34, -1.3, 3.04]}}, "change of HSE06's formation energy in a cell of twice the area, eV": -0.01}, {"charge": "+1", "formation_energy_eV": {"HSE06": 3.06, "HISS": 3.19, "r²SCAN": 3.4}, "in_HSE06": {"net_spin_moment_mu_B": 1, "atoms": [{"atom": "Si146", "bonds_angstrom": {"C130": 1.866, "C132": 1.871, "C161": 1.891}, "bond_angles_degrees": [107.9, 109.0, 110.9], "iao_charge": 0.83, "iao_charge_in_the_clean_stack": 1.07}, {"atom": "Si140", "bonds_angstrom": {"C123": 1.852, "C127": 1.908, "C155": 1.91}, "bond_angles_degrees": [107.9, 113.5, 115.6], "iao_charge": 0.81, "iao_charge_in_the_clean_stack": 1.05}, {"atom": "Si141", "bonds_angstrom": {"C124": 1.858, "C156": 1.888, "C131": 1.893}, "bond_angles_degrees": [108.3, 112.1, 115.3], "iao_charge": 0.85, "iao_charge_in_the_clean_stack": 1.05}, {"atom": "Si113", "bonds_angstrom": {"C101": 1.853, "C96": 1.877, "C95": 1.883}, "bond_angles_degrees": [107.7, 112.1, 112.3], "iao_charge": 0.79, "iao_charge_in_the_clean_stack": 1.05}], "distances_across_the_defect_angstrom": {"Si146–Si113": 2.93, "Si140–Si141": 3.14, "Si146–Si141": 3.15, "Si146–Si140": 3.18, "Si141–Si113": 3.32, "Si140–Si113": 3.34}, "largest_move_of_a_host_atom_angstrom": {"within 5 Å": 0.16, "beyond": 0.1}, "hirshfeld_spins": {"Si113": 0.18, "Si140": 0.18, "Si141": 0.11, "Si146": 0.08}, "hyperfine_couplings_MHz": [{"atom": "Si113", "isotope": "Si-29", "isotropic": -168.4, "principal_values": [-221.9, -142.4, -140.8]}, {"atom": "Si140", "isotope": "Si-29", "isotropic": -158.6, "principal_values": [-207.6, -135.2, -133.1]}, {"atom": "Si141", "isotope": "Si-29", "isotropic": -63.9, "principal_values": [-89.4, -52.1, -50.3]}, {"atom": "Si146", "isotope": "Si-29", "isotropic": -66.3, "principal_values": [-78.3, -60.7, -60.1]}], "localised_orbitals": [{"eV": 0.78, "spin": "up", "filling": 1.0, "share_on_the_near_atoms": 0.77, "largest_shares": {"Si113": 0.16, "Si140": 0.16, "Si141": 0.1, "Si146": 0.08}}, {"eV": 1.94, "spin": "down", "filling": 0.0, "share_on_the_near_atoms": 0.74, "largest_shares": {"Si113": 0.16, "Si140": 0.14, "Si141": 0.12, "Si146": 0.09}}, {"eV": 2.27, "spin": "up", "filling": 0.0, "share_on_the_near_atoms": 0.73, "largest_shares": {"Si141": 0.23, "Si140": 0.18, "Si146": 0.06, "C131": 0.05}}, {"eV": 2.49, "spin": "down", "filling": 0.0, "share_on_the_near_atoms": 0.71, "largest_shares": {"Si141": 0.2, "Si140": 0.18, "Si146": 0.07, "C131": 0.05}}], "included_correction_for_periodic_images_eV": 0.08, "near_atoms_angstrom": {"Si146": [1.69, 0.49, 0.44], "Si113": [0.11, 0.04, -1.98], "Si141": [-1.34, 1.26, 0.75], "Si140": [-0.52, -1.77, 0.75], "C161": [1.64, 0.43, 2.33], "C127": [0.8, -2.89, -0.04], "C131": [-0.85, 2.92, -0.01], "C96": [-1.24, 1.24, -2.51], "C95": [-0.4, -1.68, -2.54], "C123": [-2.16, -2.19, -0.01], "C132": [2.12, 2.23, -0.1], "C124": [-2.98, 0.75, 0.03], "C130": [2.99, -0.72, -0.13], "C156": [-1.26, 1.28, 2.63], "C101": [1.77, 0.53, -2.63], "C155": [-0.48, -1.78, 2.66], "Si173": [1.3, -1.3, 3.02]}}, "change of HSE06's formation energy in a cell of twice the area, eV": -0.02}, {"charge": "0", "formation_energy_eV": {"HSE06": 4.47, "HISS": 4.97, "r²SCAN": 4.54}, "in_HSE06": {"net_spin_moment_mu_B": 0, "atoms": [{"atom": "Si146", "bonds_angstrom": {"C130": 1.874, "C132": 1.883, "C161": 1.955}, "bond_angles_degrees": [104.2, 105.2, 110.9], "iao_charge": 0.78, "iao_charge_in_the_clean_stack": 1.07}, {"atom": "Si140", "bonds_angstrom": {"C123": 1.863, "C155": 1.933, "C127": 1.998}, "bond_angles_degrees": [102.9, 108.6, 115.5], "iao_charge": 0.71, "iao_charge_in_the_clean_stack": 1.05}, {"atom": "Si141", "bonds_angstrom": {"C124": 1.87, "C156": 1.906, "C131": 1.986}, "bond_angles_degrees": [103.2, 106.9, 115.4], "iao_charge": 0.74, "iao_charge_in_the_clean_stack": 1.05}, {"atom": "Si113", "bonds_angstrom": {"C101": 1.86, "C96": 1.92, "C95": 1.927}, "bond_angles_degrees": [102.2, 110.5, 110.5], "iao_charge": 0.7, "iao_charge_in_the_clean_stack": 1.05}], "distances_across_the_defect_angstrom": {"Si146–Si113": 2.66, "Si140–Si141": 2.81, "Si146–Si141": 3.08, "Si146–Si140": 3.12, "Si141–Si113": 3.24, "Si140–Si113": 3.26}, "largest_move_of_a_host_atom_angstrom": {"within 5 Å": 0.25, "beyond": 0.18}, "localised_orbitals": [{"eV": 0.86, "spin": "both", "filling": 1.0, "share_on_the_near_atoms": 0.79, "largest_shares": {"Si140": 0.14, "Si113": 0.14, "Si141": 0.12, "Si146": 0.1}}, {"eV": 3.11, "spin": "both", "filling": 0.0, "share_on_the_near_atoms": 0.69, "largest_shares": {"Si141": 0.18, "Si140": 0.16, "Si146": 0.07, "C131": 0.06}}, {"eV": 3.37, "spin": "both", "filling": 0.0, "share_on_the_near_atoms": 0.53, "largest_shares": {"Si146": 0.14, "Si113": 0.12, "C161": 0.05, "Si140": 0.04}}], "included_correction_for_periodic_images_eV": 0.0, "near_atoms_angstrom": {"Si146": [1.65, 0.48, 0.31], "Si141": [-1.34, 1.09, 0.78], "Si113": [0.2, 0.07, -1.88], "Si140": [-0.6, -1.62, 0.78], "C161": [1.6, 0.43, 2.26], "C127": [0.77, -2.84, -0.02], "C131": [-0.85, 2.85, 0.01], "C96": [-1.21, 1.23, -2.49], "C95": [-0.38, -1.65, -2.52], "C130": [3.01, -0.72, -0.15], "C132": [2.13, 2.25, -0.13], "C123": [-2.19, -2.21, 0.0], "C124": [-3.02, 0.75, 0.03], "C156": [-1.3, 1.28, 2.67], "C101": [1.82, 0.54, -2.67], "C155": [-0.52, -1.78, 2.7], "Si173": [1.27, -1.3, 2.99]}}, "change of HSE06's formation energy in a cell of twice the area, eV": -0.01, "higher_forms_without_the_electronic_search": {"r²SCAN": [{"eV_higher": 0.62, "net_spin_moment_mu_B": 0}]}}, {"charge": "−1", "formation_energy_eV": {"HSE06": 7.16, "HISS": 8.08, "r²SCAN": 6.74}, "in_HSE06": {"net_spin_moment_mu_B": 1, "atoms": [{"atom": "Si146", "bonds_angstrom": {"C132": 1.967, "C130": 1.971, "C161": 1.987, "Si113": 2.557}, "bond_angles_degrees": [94.6, 94.9, 99.7, 100.8, 100.9, 156.3], "iao_charge": 0.72, "iao_charge_in_the_clean_stack": 1.07}, {"atom": "Si140", "bonds_angstrom": {"C123": 1.907, "C155": 1.955, "C127": 1.956}, "bond_angles_degrees": [103.8, 111.3, 112.9], "iao_charge": 0.59, "iao_charge_in_the_clean_stack": 1.05}, {"atom": "Si141", "bonds_angstrom": {"C124": 1.921, "C156": 1.925, "C131": 1.939}, "bond_angles_degrees": [103.3, 110.9, 111.6], "iao_charge": 0.62, "iao_charge_in_the_clean_stack": 1.05}, {"atom": "Si113", "bonds_angstrom": {"C101": 1.867, "C96": 1.932, "C95": 1.935, "Si146": 2.557}, "bond_angles_degrees": [86.2, 102.9, 109.7, 109.8, 122.4, 123.7], "iao_charge": 0.64, "iao_charge_in_the_clean_stack": 1.05}], "distances_across_the_defect_angstrom": {"Si146–Si113": 2.56, "Si146–Si141": 2.8, "Si146–Si140": 2.83, "Si140–Si141": 3.02, "Si141–Si113": 3.23, "Si140–Si113": 3.24}, "new_bonds_angstrom": {"Si113–Si146": 2.56}, "largest_move_of_a_host_atom_angstrom": {"within 5 Å": 0.4, "beyond": 0.15}, "hirshfeld_spins": {"Si141": 0.2, "Si140": 0.18, "Si146": 0.13, "C131": 0.06}, "hyperfine_couplings_MHz": [{"atom": "Si141", "isotope": "Si-29", "isotropic": -309.1, "principal_values": [-368.6, -281.8, -277.1]}, {"atom": "Si140", "isotope": "Si-29", "isotropic": -293.3, "principal_values": [-345.9, -269.3, -264.6]}, {"atom": "C131", "isotope": "C-13", "isotropic": 39.7, "principal_values": [33.7, 34.0, 51.3]}, {"atom": "C127", "isotope": "C-13", "isotropic": 35.0, "principal_values": [29.1, 29.4, 46.3]}], "localised_orbitals": [{"eV": 1.59, "spin": "up", "filling": 1.0, "share_on_the_near_atoms": 0.79, "largest_shares": {"Si113": 0.18, "Si140": 0.13, "Si141": 0.11, "Si146": 0.09}}, {"eV": 1.79, "spin": "down", "filling": 1.0, "share_on_the_near_atoms": 0.79, "largest_shares": {"Si113": 0.16, "Si140": 0.15, "Si141": 0.12, "Si146": 0.09}}, {"eV": 2.12, "spin": "up", "filling": 1.0, "share_on_the_near_atoms": 0.79, "largest_shares": {"Si141": 0.19, "Si140": 0.18, "Si146": 0.11, "C131": 0.06}}, {"eV": 3.34, "spin": "down", "filling": 0.0, "share_on_the_near_atoms": 0.73, "largest_shares": {"Si141": 0.18, "Si140": 0.16, "Si146": 0.1, "C131": 0.05}}], "included_correction_for_periodic_images_eV": 0.07, "near_atoms_angstrom": {"Si146": [1.41, 0.4, 0.34], "Si141": [-1.23, 1.23, 0.77], "Si113": [0.21, 0.05, -1.88], "Si140": [-0.44, -1.69, 0.77], "C161": [1.61, 0.42, 2.32], "C96": [-1.2, 1.23, -2.5], "C132": [2.1, 2.19, -0.11], "C123": [-2.12, -2.18, 0.0], "C124": [-2.95, 0.77, 0.04], "C130": [2.96, -0.72, -0.13], "C95": [-0.36, -1.68, -2.53], "C127": [0.82, -2.95, -0.04], "C131": [-0.87, 2.97, -0.01], "C156": [-1.29, 1.3, 2.69], "C101": [1.82, 0.53, -2.69], "C155": [-0.49, -1.8, 2.72], "Si173": [1.29, -1.3, 3.01]}}, "change of HSE06's formation energy in a cell of twice the area, eV": 0.0}, {"charge": "−2", "formation_energy_eV": {"HSE06": 9.89, "HISS": 11.23, "r²SCAN": 9.08}, "in_HSE06": {"net_spin_moment_mu_B": 0, "atoms": [{"atom": "Si146", "bonds_angstrom": {"C161": 2.031, "C132": 2.153, "C130": 2.193, "Si141": 2.473, "Si140": 2.495, "Si113": 2.513}, "iao_charge": 0.54, "iao_charge_in_the_clean_stack": 1.07}, {"atom": "Si140", "bonds_angstrom": {"C127": 1.918, "C123": 1.949, "C155": 1.986, "Si146": 2.495}, "bond_angles_degrees": [99.2, 102.2, 103.9, 106.9, 115.8, 129.5], "iao_charge": 0.58, "iao_charge_in_the_clean_stack": 1.05}, {"atom": "Si141", "bonds_angstrom": {"C131": 1.906, "C156": 1.951, "C124": 1.967, "Si146": 2.473}, "bond_angles_degrees": [100.8, 101.7, 102.7, 106.9, 114.4, 130.6], "iao_charge": 0.6, "iao_charge_in_the_clean_stack": 1.05}, {"atom": "Si113", "bonds_angstrom": {"C101": 1.879, "C96": 1.935, "C95": 1.936, "Si146": 2.513}, "bond_angles_degrees": [92.0, 104.4, 108.9, 108.9, 119.7, 121.4], "iao_charge": 0.59, "iao_charge_in_the_clean_stack": 1.05}], "distances_across_the_defect_angstrom": {"Si146–Si141": 2.47, "Si146–Si140": 2.5, "Si146–Si113": 2.51, "Si140–Si141": 3.15, "Si140–Si113": 3.2, "Si141–Si113": 3.22}, "new_bonds_angstrom": {"Si113–Si146": 2.51, "Si140–Si146": 2.5, "Si141–Si146": 2.47}, "largest_move_of_a_host_atom_angstrom": {"within 5 Å": 0.67, "beyond": 0.14}, "localised_orbitals": [{"eV": 2.09, "spin": "both", "filling": 1.0, "share_on_the_near_atoms": 0.79, "largest_shares": {"Si113": 0.22, "Si146": 0.12, "Si140": 0.08, "Si141": 0.08}}, {"eV": 2.31, "spin": "both", "filling": 1.0, "share_on_the_near_atoms": 0.79, "largest_shares": {"Si140": 0.15, "Si141": 0.15, "Si146": 0.13, "C132": 0.08}}], "included_correction_for_periodic_images_eV": 0.31, "near_atoms_angstrom": {"Si146": [1.1, 0.32, 0.42], "Si140": [-0.31, -1.71, 0.74], "Si113": [0.16, 0.05, -1.89], "Si141": [-1.14, 1.32, 0.76], "C161": [1.6, 0.43, 2.39], "C123": [-2.06, -2.14, 0.0], "C132": [2.07, 2.17, -0.1], "C124": [-2.9, 0.79, 0.05], "C130": [2.94, -0.73, -0.13], "C96": [-1.22, 1.25, -2.52], "C95": [-0.37, -1.69, -2.56], "C127": [0.85, -3.01, -0.05], "C131": [-0.88, 3.05, -0.02], "C101": [1.8, 0.53, -2.68], "C156": [-1.29, 1.33, 2.7], "C155": [-0.48, -1.8, 2.72], "Si173": [1.29, -1.29, 3.02]}}, "change of HSE06's formation energy in a cell of twice the area, eV": -0.04, "higher_forms_without_the_electronic_search": {"r²SCAN": [{"eV_higher": 0.25, "net_spin_moment_mu_B": 0, "new_bonds_angstrom": {"Si113–Si140": 2.38, "Si140–Si141": 2.45, "Si140–Si146": 2.4}, "broken_bonds_angstrom": {"Si140–C155": 2.83}}]}}], "to_add_to_HSE06's_formation_energies_eV": {"with C from 4H-SiC that is in equilibrium with the element Si": -0.55}, "charges_tried_and_not_held": {"r²SCAN": {"+4": "a hole lay in the stack's own filled states, wholly or in part", "+3": "a hole lay in the stack's own filled states, wholly or in part", "−3": "an electron lay in the stack's own empty states, wholly or in part", "−4": "an electron lay in the stack's own empty states, wholly or in part"}}, "agreement_of_the_functionals": {"formation_energies_of_one_sign": "5 of 5"}, "run_times": ["r²SCAN relaxation in our DFT code, 55 runs (279 to 280 atoms): 40 to 1,573 s each on 16 vCPUs (AMD EPYC, AMD EPYC 9755, Intel Xeon, Intel Xeon 6975P-C).", "search of the defect's forms with the learned potential PET-MAD, 2 runs (279 atoms): 372 to 497 s each on 16 vCPUs (AMD EPYC).", "r²SCAN single point with a search for lower states in our DFT code, 6 runs (279 to 280 atoms): 90 to 250 s each on 16 vCPUs (AMD EPYC, Intel Xeon, Intel Xeon 6975P-C).", "r²SCAN rough single points on the proposed forms in our DFT code, 4 runs (279 atoms): 85 to 134 s each on 16 vCPUs (AMD EPYC, Intel Xeon).", "relaxations with a learned potential, and not DFT, 10 runs (279 atoms): 6 to 20 s each on one shared H100.", "HSE06 relaxation in our DFT code, 6 runs (279 to 280 atoms): 263 to 1,129 s each on 16 vCPUs (AMD EPYC, AMD EPYC 9755, Intel Xeon).", "HSE06 single point with a search for lower states in our DFT code (280 atoms): 31 s on one H200.", "HSE06 single point with a search for lower states in our DFT code, 13 runs (279 atoms): 565 to 7,726 s each on 32 vCPUs (AMD EPYC, AMD EPYC 9755, Intel Xeon).", "HISS single point with a search for lower states in our DFT code, 5 runs (279 atoms): 526 to 1,036 s each on 32 vCPUs (AMD EPYC, Intel Xeon).", "HISS single point with a search for lower states in our DFT code (280 atoms): 70 s on one H200.", "TASK single point with a search for lower states in our DFT code, 6 runs (279 to 280 atoms): 89 to 380 s each on 16 vCPUs (AMD EPYC, Intel Xeon).", "HSE06 relaxation in our DFT code (560 atoms): 70 s on one H200.", "HSE06 relaxation in our DFT code, 5 runs (559 atoms): 27 to 101 s each on one H100."]}